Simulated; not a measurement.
{"formula": "Ba2CuZrS5", "space_group": "Cmc2_1", "property": "electric field gradients and quadrupole couplings", "method": {"name": "r²SCAN+rVV10", "program": "dft", "known_error": "In our tests on 74 crystals, 83 quadrupole couplings of various elements lay typically 10% from the measured ones, and within 25% four times in five, though small ones can be far off."}, "notes": ["The gradients are for atoms at rest. Vzz is the tensor's principal value of largest size. A coupling is the size of eQVzz/h, for the isotope's tabulated quadrupole moment Q (Stone, IAEA, INDC(NDS)-0833, 2021). A site's number counts its element's sites in the structure's order."], "caution": "Some of these results are doubtful; see the notes after them.", "values": {"sites": {"Ba1": {"Vzz_1e21_V_per_m2": -8.83, "asymmetry": 0.39, "isotope": "137Ba", "quadrupole_coupling_size_MHz": 50.4, "highest_NQR_line_MHz": 25.8}, "Ba2": {"Vzz_1e21_V_per_m2": -4.96, "asymmetry": 0.97, "isotope": "137Ba", "quadrupole_coupling_size_MHz": 28.3, "highest_NQR_line_MHz": 16.2}, "Cu": {"Vzz_1e21_V_per_m2": -4.17, "asymmetry": 0.42, "Vzz_axis": "at 74° to its shortest bond (to S)", "isotope": "63Cu", "quadrupole_coupling_size_MHz": 22.2, "highest_NQR_line_MHz": 11.4}, "Zr": {"Vzz_1e21_V_per_m2": -5.79, "asymmetry": 0.56, "isotope": "91Zr", "quadrupole_coupling_size_MHz": 24.6, "highest_NQR_line_MHz": 7.01}, "S1": {"Vzz_1e21_V_per_m2": -6.87, "asymmetry": 0.06, "isotope": "33S", "quadrupole_coupling_size_MHz": 11.5, "highest_NQR_line_MHz": 5.77}, "S2": {"Vzz_1e21_V_per_m2": -3.58, "asymmetry": 0.74, "isotope": "33S", "quadrupole_coupling_size_MHz": 6.0, "highest_NQR_line_MHz": 3.27}, "S3": {"Vzz_1e21_V_per_m2": -2.37, "asymmetry": 0.27, "isotope": "33S", "quadrupole_coupling_size_MHz": 3.97, "highest_NQR_line_MHz": 2.01}, "S4": {"Vzz_1e21_V_per_m2": -0.99, "asymmetry": 0.63, "isotope": "33S", "quadrupole_coupling_size_MHz": 1.66, "highest_NQR_line_MHz": 0.886}, "S5": {"Vzz_1e21_V_per_m2": 7.74, "asymmetry": 0.46, "isotope": "33S", "quadrupole_coupling_size_MHz": 13.0, "highest_NQR_line_MHz": 6.72}}}, "structure": {"cell": {"a": 3.931, "b": 17.693, "c": 12.56}, "sites": [["Ba", "4a", 0, 0.1195, 0], ["Ba", "4a", 0, 0.1256, 0.3666], ["Cu", "4a", 0, 0.4434, 0.2564], ["Zr", "4a", 0, 0.1979, 0.6766], ["S", "4a", 0, 0.0476, 0.6688], ["S", "4a", 0, 0.3004, 0.0407], ["S", "4a", 0, 0.3073, 0.3157], ["S", "4a", 0, 0.3385, 0.6815], ["S", "4a", 0, 0.4992, 0.4151]], "relaxed_in": "r²SCAN+rVV10", "starting_structure": "a calculated one from the Alexandria database"}, "ground_state": {"method": "r²SCAN+rVV10", "program": "dft", "energy_above_hull_meV_per_atom": 67, "magnetic_order": "none"}, "notes_on_the_results": {"notes": ["By Löwdin's projections, Cu's d orbitals hold 9.60 electrons, and dxy + dx²−y² − (dxz + dyz)/2 − dz² is −0.21, with z along the axis of Vzz. These counts move charge from anions to cations, so they compare only between sites with like neighbours, and to about 0.03 electron. A positive imbalance makes Vzz more positive, but uneven p orbitals, which aren't counted, often outweigh it.", "At Ba1, Ba2, Zr, S1, S2, S3, S4 and S5, a coarser mesh of k-points may change the gradient by up to a quarter, or by 0.04 × 10²¹ V/m² where it is small.", "Where the asymmetry is near 1, Vzz's sign and axis say little."]}, "run_times": {"this_property": ["r²SCAN+rVV10 single point with electric field gradients, 2 runs (18 atoms): 29 s (240 k-points) and 47 s (540 k-points) on 16 vCPUs (AMD EPYC).", "r²SCAN+rVV10 single point (18 atoms, 240 k-points): 39 s on 16 vCPUs (AMD EPYC).", "Together these used 31 vCPU-minutes."]}}